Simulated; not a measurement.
{"formula": "PbSO4", "space_group": "Pnma", "property": "the electronic and static permittivities, Born charges and optical vibrations at Γ", "method": {"name": "the dielectric response, starting from the crystal as relaxed in BLYP", "program": "our DFT code", "run_in": "BLYP", "as_run": ["Our DFT code calculated the response to a field and the vibrations at Γ by perturbation theory in BLYP, for the relaxed crystal."], "by_quantity": ["birefringence: BLYP, of the electrons alone, at long wavelengths; in size", "refractive index: BLYP, of the electrons alone, at long wavelengths"], "in_general": "Perturbation theory gives the electronic permittivity and, except in most magnets, the Born charges. Where it can't take the ground state's functional, another stands in. Harmonic vibrations give the ions' part. Against measurements, r²SCAN's electronic permittivity was typically 5% off (HSE06's 2%), at worst 31% high or 66% low, and the top frequency 3%. Across 120 crystals, r²SCAN's static permittivity was typically 4% off below 20, and 21% above. Our DFT code gives the electrons' response and force constants. A repeat uses VASP. Our own scripts take slopes where runs give only forces or Berry phases, impose symmetry and sum rules, find the modes, and apply Gonze and Lee's formulas."}, "notes": ["Our DFT code calculated the response to a field and the vibrations at Γ by perturbation theory in BLYP, for the relaxed crystal."], "caution": "Some of these results are doubtful; see the notes after them.", "values": {"electronic_permittivity": 3.46, "static_permittivity": null, "refractive_index": 1.861, "birefringence": 0.037, "lowest_optical_vibration_at_Γ_in_cm⁻¹": -36, "highest_vibration_at_Γ_without_the_longitudinal_shift_in_cm⁻¹": 1132, "highest_vibration_at_Γ_with_the_longitudinal_shift_in_cm⁻¹": 1139}, "structure": {"cell": {"a": 8.707, "b": 5.672, "c": 7.281}, "sites": [["Pb", "4c", 0.2083, 0.25, 0.1819], ["S", "4c", 0.0645, 0.25, 0.6754], ["O", "4c", 0.191, 0.25, 0.5345], ["O", "4c", 0.409, 0.25, 0.9073], ["O", "8d", 0.083, 0.0325, 0.7951]], "relaxed_in": "BLYP", "starting_structure": "a measured one from the Crystallography Open Database"}, "notes_on_the_results": {"notes": ["Electronic permittivity ε∞, with the ions held: 3.49 along a, 3.52 along b and 3.38 along c, with a mean of 3.46. Well below the gap and above the vibrations, the mean gives a refractive index of 1.861, and the birefringence is 0.037.", "Born charges in e, as means over directions: Pb +3.30 (principal values +2.86, +3.15 and +3.88), S +3.82 (principal values +3.37, +3.64 and +4.45), O1 −1.72 (principal values −2.85, −1.28 and −1.03), O2 −1.64 (principal values −2.85, −1.12 and −0.93), O3 −1.88 (principal values −2.92, −1.49 and −1.23).", "The static permittivity is too unsure to count as a result. A vibration at Γ is imaginary, at 36i cm⁻¹, so in BLYP the crystal would distort, unless zero-point motion or heat holds it. The ions' response holds only at a minimum. Moving the atoms along the vibration at 36i cm⁻¹ would lower the space group to P2_1/c. As calculated, the static permittivity would be 24.3 along a, 143 along b and 23.0 along c, with a mean of 63.3.", "Optical vibrations at Γ, without the longitudinal shift, run from 36i to 1132 cm⁻¹, and number 69. The lowest one's kinetic energy is 54% Pb and 46% O, and the highest one's 55% O and 45% S. With the field that a long polar wave brings, the highest frequency in any direction is 1139 cm⁻¹.", "By site, the lowest vibration's kinetic energy is 54% Pb, 20% O2 and 20% O3."], "on_the_method": {"caveats": ["The static permittivity is too unsure to count as a result. A vibration at Γ is imaginary, at 36i cm⁻¹, so in BLYP the crystal would distort, unless zero-point motion or heat holds it."]}}, "run_times": {"this_calculation": ["Our DFT code, BLYP DFPT Γ-point phonons, permittivity and Born charges with their ground state (24 atoms, 24 k-points, 96-point k-mesh for the field's response in a reduced basis): 2.3 min on 16 vCPUs (AMD EPYC)."]}}